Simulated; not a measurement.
{"property": "capture of carriers at a defect's level", "host": "α-quartz SiO₂", "formula": "SiO2", "space_group": "P3_221", "defect": "Nb on a site of Si", "symbol": "Nb_Si", "level": "(-1/-2)", "series": ["Capture at the levels of Nb_Si in α-quartz SiO₂", "Capture at the (-1/-2) level of Nb_Si in α-quartz SiO₂, alone and with a neighbouring defect", "Capture at the (-1/-2) level of defects on a site of Si in α-quartz SiO₂", "Capture at the (-1/-2) level of Nb on a cation's site, in several hosts"], "method": "Every value is calculated by DFT, and not measured, in our plane-wave PAW DFT code. Each is under its method's name: the screened hybrid HSE06; DD-r²SCAN, which is r²SCAN with a share of 1/ε∞ = 0.417 of unscreened exact exchange; the middle-range hybrid HISS; or plain r²SCAN, whose gap is too narrow. The cell has 144 sites, on r²SCAN's lattice, with one mean-value k-point and smooth cutoffs centred on 510 eV (HSE06 and HISS) and 540 eV (DD-r²SCAN and r²SCAN). Each charge's start came from a search of many sites, shapes and spins in r²SCAN and HSE06. HSE06 relaxed those starts. To find two states that a downhill path joins, one charge's structure is then given the other charge and relaxed. Each method relaxed both states at those spins, and followed each along the line through the minima, with closed shells kept unpolarised. Lower electronic states were searched for at both minima's structures, and not at the other points. The points take a looser SCF tolerance than the default, which moved a test's energy by under 0.2 meV. Where the carrier leaves its orbital on the defect, the difference of the two curves is extended as a straight line. Levels have Kumagai and Oba's correction (Phys. Rev. B 89, 195205), and count from that method's own band edges. The ions beyond the cell are added, as a second vibration that a point charge displaces, to the relaxation energies, Huang–Rhys factors, light, barriers and cross-sections. Cross-sections follow Alkauskas, Yan and Van de Walle (Phys. Rev. B 90, 075202), on each method's anharmonic curves. All take HSE06's electron–phonon coupling with the bands within 26 meV of the edge, uncorrected for the cell's charge, and a point charge's Sommerfeld factor at HSE06's harmonic mean mass. That analysis is by our own code. There is no spin–orbit coupling, dispersion term, vibrational entropy or narrowing of the gap by vibrations.", "lab_check": {"result": "This kind missed most of the marks that were set before it was compared with measurements. Only its levels passed. The figures are HSE06's, mostly for Si, Ge and GaN, and no gate oxide or silicon nitride was checked.", "levels": "Passed in HSE06 and DD-r²SCAN, and missed in the other two. 55 of 57 were found, and missed by 0.13 eV on average (10% of the gap), and by up to 0.67. DD-r²SCAN's missed by 0.13, HISS's by 0.18 and r²SCAN's by 0.28. Differences within a host missed by 0.14 eV, which is 90% of their mean size, though those over 0.2 eV had the right sign in 93% of pairs. The only three in oxides (Ga₂O₃ and ZnO) were all about 0.4 eV too shallow (34 to 71% of their depth). HSE06's gaps of GaN and AlN are 8% too narrow, and the other hybrids' 5 to 16% too wide. Oxides' gaps may be further off.", "relaxation_energies": "Missed. 20 were too large by 0.17 eV on average (53% of the measured mean), as an offset and not a factor, and the other hybrids' were larger still. In GaN about 0.07 eV of that comes from how the measured ones are defined. Changes within a host were good to 28%, and those over 0.1 eV had the right sign in 96% of pairs. Ten phonon energies were 37% too low, largely as they leave out the ions beyond the cell.", "light": "Missed. All 16 energies were too low, by 0.45 eV on average (17%; DD-r²SCAN's missed by 12% and HISS's by 11%) and by up to 1.3 in ZnO, though changes over 0.2 eV within a host all had the right sign. Ten widths in GaN were within 11% on average, but their order was unreliable.", "cross_sections": "Missed badly. 30 of 44 got a value. The 16 that release under three times their relaxation energy were off by a median factor of 10, and by up to 10⁵. The other 14 were off by a median factor of about 6,000, and by up to 10¹⁰ or more, nearly all too low, as were all 7 at attractive centres.", "barriers": "Missed. The cross-sections' own had a value for only 11, which missed by 0.02 eV on average, or as much as their size. Of the 16 classical barriers on the curves, 8 were under 0.1 eV, and the rest were 0.12 to 2.3 eV. So a high barrier or a small cross-section here doesn't show that the real capture is slow."}, "known_error": "A random sample, of 69 levels of 25 defects, was repeated in HSE06 in a cell about twice as large, at one k-point. In gaps over 2 eV the levels moved by 0.3% of the gap on average, the relaxation energies by 1.5% of their mean and the barriers by 5% of theirs. In narrower gaps those were 1.3%, 7% and 27%, the last mostly in a few cases. Cross-sections typically moved under twofold, but at worst by over 10⁵ (in Ge). By the later, fuller set of those repeats, about one in nine distances between the minima, and one in seven Huang–Rhys factors, moved by 10% or more. Searching 26 crossings in all coordinates changed their barriers by about 20% of their mean, and lowered 5 by over 0.1 eV. In a small cell, VASP's HSE06 repeated 172 sums of the two relaxation energies to 0.3% of their mean in the wider gaps, and to 0.5% in the narrower. In one more it ended in another electronic state, and was 55% higher. A barrier that rests on an extended curve is rough. Searching 47 defects again, with three times the random moves, found a state that was over 0.1 eV lower at 5 of their 154 stable charges (3%), all in oxides.", "definitions": "Q is the mass-weighted distance along the straight line from the higher charge's minimum (x = 0) to the lower's (x = 1). A charge's relaxation energy is its energy at the other's structure above its own minimum. Its phonon energy is from the cell's curvature along Q about that minimum, and its Huang–Rhys factor counts the phonons in its relaxation. A barrier on the curves is the least classical energy at which the two states meet, with the carrier at its band's edge. Tunnelling or a crossing off the line can make a real activation energy far lower, and a repulsive centre's field adds to it. Marcus's is (released − λ)²/4λ, for the mean relaxation energy λ, where the two are within twofold. A capture is inverted if it releases more than the final charge's relaxation energy. Light's energies are vertical ones, between the level and that band's edge. They're given where they lie in the gap and both charges keep the carrier on the defect, and don't show that it glows. A width is at half height, for a Gaussian. It takes one vibration along the line for all those in the cell, and so is narrower than they would give wherever soft and stiff ones both take part. A cross-section is for direct capture by many phonons alone, into one final structure, and is the coefficient over √(3kT/m), with the density-of-states mass. It leaves out capture through excited or hydrogen-like states, other vibrations, Auger capture and light, so a real one can be far larger. The carrier is taken to be in its band, though many oxides trap holes by themselves. A host's atom between the sites, with an empty site beside it, has sometimes just swung aside by about 1 Å, with its bonds whole. A small v is a vacancy.", "notes_with_values_in_HSE06_unless_they_name_another_method": ["Some of these results are doubtful; see the notes after them."], "band_gap_eV": {"HSE06": 7.82, "DD-r²SCAN": 10.58, "HISS": 8.97, "r²SCAN": 6.61}, "level_above_valence_band_eV": {"HSE06": 7.27, "DD-r²SCAN": 9.51, "HISS": 8.33, "r²SCAN": 6.29}, "distance_between_the_minima_u½Å": {"HSE06": 10.65, "DD-r²SCAN": 11.06, "HISS": 10.91, "r²SCAN": 10.54}, "longest_move_of_an_atom_Å": {"HSE06": 1.42, "DD-r²SCAN": 1.45, "HISS": 1.43, "r²SCAN": 1.41}, "part_of_each_relaxation_energy_from_ions_beyond_the_cell_eV": 0.33, "states": [{"charge": -1, "net_spin_μB": 2, "structure_in_HSE06": "One Nb lies on a 4-fold site of Si, with 4 O at 1.97 to 2.02 Å.", "relaxation_energy_eV": {"HSE06": 3.5, "DD-r²SCAN": 4.09, "HISS": 3.94, "r²SCAN": 3.27}, "phonon_energy_meV": {"HSE06": 45, "DD-r²SCAN": 46, "HISS": 46, "r²SCAN": 45}, "Huang_Rhys_factor": {"HSE06": 72.0, "DD-r²SCAN": 84.0, "HISS": 81.0, "r²SCAN": 68.0}}, {"charge": -2, "net_spin_μB": 1, "structure_in_HSE06": "One O lies between the sites, with 1 Si at 1.78 Å and 1 Nb at 1.85 Å. One Nb lies 0.55 Å from a 4-fold site of Si, with 4 O at 1.85 to 2.05 Å and 1 Si at 2.59 Å. A 2-fold site of O is empty, 1.61 Å from the O and 1.15 Å from the Nb. Those two atoms are 1.85 Å apart.", "relaxation_is_a_rough_one_from_an_extended_curve_in": "HSE06, DD-r²SCAN, HISS and r²SCAN", "relaxation_energy_eV": {"HSE06": 3.09, "DD-r²SCAN": 4.1, "HISS": 3.46, "r²SCAN": 2.92}, "phonon_energy_meV": {"HSE06": 42, "DD-r²SCAN": 43, "HISS": 43, "r²SCAN": 41}, "Huang_Rhys_factor": {"HSE06": 68.0, "DD-r²SCAN": 90.0, "HISS": 75.0, "r²SCAN": 65.0}}], "electron_capture": {"reaction": "Nb_Si(-1) + e⁻ → Nb_Si(-2)", "centre": "repulsive", "energy_released_eV": {"HSE06": 0.56, "DD-r²SCAN": 1.07, "HISS": 0.64, "r²SCAN": 0.31}, "barrier_rests_on_an_extended_curve_in": "DD-r²SCAN", "Marcus's_barrier_eV": {"HSE06": 0.57, "DD-r²SCAN": 0.56, "HISS": 0.63, "r²SCAN": 0.63}, "absorbed_light_that_frees_the_carrier_eV": {"HSE06": 4.06, "DD-r²SCAN": 5.16, "HISS": 4.59, "r²SCAN": 3.59}, "doubts_on_the_cross_section": "A point charge overstates the repulsion of so heavy or weakly screened a carrier.", "direct_multiphonon_cross_section_at_300_K_cm²": {"HSE06": "under 1e-24", "DD-r²SCAN": "under 1e-24", "HISS": "under 1e-24", "r²SCAN": "under 1e-24"}, "in_HSE06": {"coupling_eV_per_u½Å": 0.018, "coupling_taken_at": "Nb_Si(-2)", "Sommerfeld_factor_at_300_K": 3.5e-05}}, "hole_capture": {"reaction": "Nb_Si(-2) + h⁺ → Nb_Si(-1)", "centre": "attractive", "energy_released_eV": {"HSE06": 7.27, "DD-r²SCAN": 9.51, "HISS": 8.33, "r²SCAN": 6.29}, "barrier_on_the_curves_eV": {"HSE06": "over 2.5", "DD-r²SCAN": "over 2.5", "HISS": "over 2.5", "r²SCAN": "not found, as too few points count"}, "Marcus's_barrier_eV": {"HSE06": 1.19, "DD-r²SCAN": 1.79, "HISS": 1.45, "r²SCAN": 0.83}, "emitted_light_eV": {"HSE06": 3.77, "DD-r²SCAN": 5.42, "HISS": 4.39, "r²SCAN": 3.02}, "its_width_at_0_K_eV": {"HSE06": 0.55, "DD-r²SCAN": 0.56, "HISS": 0.56, "r²SCAN": 0.54}, "doubts_on_the_cross_section": "An attractive centre often captures much faster through its hydrogen-like states.", "direct_multiphonon_cross_section_at_300_K_cm²": {"HSE06": "under 1e-24", "DD-r²SCAN": "under 1e-24", "HISS": "under 1e-24"}, "in_HSE06": {"coupling_eV_per_u½Å": 0.023, "coupling_taken_at": "Nb_Si(-2)", "Sommerfeld_factor_at_300_K": 130.0}}, "agreement_between_methods": {"the_level_lies": {"in the gap's upper half": "HSE06, DD-r²SCAN, HISS and r²SCAN"}, "the_lower_barrier_on_the_curves_is": {"the electron's": "HSE06 and HISS", "neither, within 0.05 eV or both too high": "DD-r²SCAN"}, "the_electron's_capture_is": {"not inverted": "HSE06, DD-r²SCAN, HISS and r²SCAN"}, "the_hole's_capture_is": {"inverted": "HSE06, DD-r²SCAN, HISS and r²SCAN"}, "range_of_λ_among_the_hybrids_as_percent_of_its_mean": 22}, "atoms_in_HSE06": {"orbital_that_takes_the_carrier": "By Löwdin's projections at x = 0.5 and one k-point, which can make like atoms differ, it has 34% on Si1 (mostly p), 32% on Nb1 (mostly d), 11% on O1 (mostly p) and 6% on O6 (mostly p), and 2% on the half of the atoms that is furthest from the defect.", "bonds_and_near_distances_that_change_most_Å_from_-1_to_-2": ["Si2–O1 3.235 → 1.785", "Si1–O1 1.577 → 2.791", "Si1–Nb1 3.197 → 2.591", "O9–Si2 1.616 → 1.763", "O1–Nb1 1.970 → 1.854", "O8–Si1 1.609 → 1.674"], "columns": "atom | place at x = 0, in Å from the defect's middle | move to x = 1, in Å | moments at x = 0 and 1, in μB | Bader charges likewise", "nearest_atoms": ["Nb1 | 0.00 0.00 0.00 | -0.13 -0.25 0.46 | 1.58 0.75 | 2.07 2.35", "O1 | -1.08 -0.73 1.48 | 1.21 -0.55 0.50 | 0.06 0.00 | -1.53 -1.36", "O2 | -0.10 -1.30 -1.48 | -0.07 -0.02 0.29 | 0.06 0.06 | -1.53 -1.50", "O3 | 1.77 0.64 0.72 | 0.12 -0.57 -0.20 | 0.08 0.05 | -1.54 -1.54", "O4 | -0.34 1.83 -0.79 | -0.20 -0.40 0.21 | 0.09 0.01 | -1.54 -1.54", "Si1 | -2.54 -0.34 1.91 | 0.10 0.09 -0.27 | 0.02 0.07 | 3.33 2.02", "O5 | 1.85 -1.55 2.31 | 0.54 -0.17 0.29 | 0.01 0.00 | -1.68 -1.66", "O6 | -3.45 0.20 0.67 | -0.26 0.18 0.11 | 0.01 0.01 | -1.68 -1.69", "O7 | -2.51 0.83 3.03 | 0.10 -0.06 -0.05 | 0.00 0.00 | -1.68 -1.68", "Si2 | 0.98 -2.21 3.49 | -0.04 0.10 -0.16 | 0.00 0.00 | 3.35 3.35", "O8 | -3.26 -1.65 2.50 | 0.21 0.02 -0.14 | 0.00 0.01 | -1.68 -1.69", "O9 | 1.96 -2.85 4.61 | -0.14 0.01 0.07 | 0.00 0.00 | -1.68 -1.66"]}, "curves_in_HSE06": {"columns": "x | Q in u½Å | the cell's energy in eV above its own minimum, of Nb_Si(-1) | of Nb_Si(-2). Brackets mark a point that the curve leaves out, as one charge's electrons are changing their state there or before it, and a dash one that wasn't obtained.", "points": ["-0.27 | -2.84 | 2.609 | (4.268)", "-0.20 | -2.14 | 1.414 | (3.091)", "-0.14 | -1.45 | 0.618 | (2.308)", "-0.08 | -0.82 | 0.186 | (1.883)", "0.00 | 0.00 | 0.000 | (1.700)", "0.10 | 1.07 | 0.256 | (1.940)", "0.20 | 2.13 | 0.871 | (2.469)", "0.30 | 3.20 | 1.562 | (2.857)", "0.40 | 4.26 | 2.016 | 2.847", "0.50 | 5.33 | 2.198 | 2.475", "0.60 | 6.39 | 2.294 | 1.878", "0.70 | 7.46 | 2.393 | 1.225", "0.80 | 8.52 | 2.531 | 0.629", "0.90 | 9.59 | 2.757 | 0.182", "1.00 | 10.65 | 3.168 | 0.000", "1.09 | 11.62 | 3.836 | 0.207", "1.15 | 12.27 | 4.525 | 0.636", "1.22 | 12.95 | 5.557 | 1.443", "1.28 | 13.59 | 6.913 | 2.652"]}, "host_crystal": {"primitive_cell_Å": ["4.9192 0.0000 0.0000", "-2.4596 4.2602 0.0000", "0.0000 0.0000 5.4160"], "supercell_matrix": [[-2, 1, 0], [-2, -3, 0], [2, 1, 2]], "nearest_image_Å": 13, "means_over_directions_in_r²SCAN": {"optical_permittivity": 2.4, "static_permittivity": 4.5, "mean_longitudinal_optical_phonon_meV": 124}, "masses_of_one_band_and_valley_in_HSE06": {"electron": {"density_of_states": 0.49, "harmonic_mean": 0.49}, "hole": {"density_of_states": 4.2, "harmonic_mean": 3.0}}}, "notes_on_the_results": {"notes_with_values_in_HSE06_unless_they_name_another_method": ["At the other charge's structure Nb_Si(-1) has a lower electronic state than the one whose values are given: by 1.74 eV in HSE06 (net spin 0 μB) and 1.84 eV in r²SCAN (net spin 0 μB).", "In HSE06 the bound on the hole's barrier holds only on this straight line. Two parabolas with the mean relaxation energy would cross at under half that height, so a bent path may be far lower.", "In HSE06, DD-r²SCAN, HISS and r²SCAN a curve has a hump between the minima, so the straight line is a poor path, and its barriers, phonon energies and cross-sections may be far off.", "In DD-r²SCAN the curves leave out one or more points at or between the minima, from where the energy or slope breaks from their trend, so barriers beyond that are less sure.", "A level that involves a strongly relaxed state can depend on the cell. "]}, "run_times": ["HSE06 relaxation and search for lower electronic states in our DFT code, 3 runs (144 atoms): 25 to 41 s each on one H200.", "HSE06 in our DFT code: both charges' relaxations, the points of both curves, and the searches for lower electronic states (144 atoms): 219 s on one H200.", "HSE06 relaxation of the perfect supercell, and band edges in the primitive cell, in our DFT code (144 atoms): 15 s on one H200.", "HSE06 electron–phonon couplings with the band edges in our DFT code (144 atoms): 77 s on one H200.", "DD-r²SCAN in our DFT code: both charges' relaxations, the points of both curves, and the searches for lower electronic states (144 atoms): 398 s on one H200.", "DD-r²SCAN relaxation of the perfect supercell, and band edges in the primitive cell, in our DFT code (144 atoms): 14 s on one H200.", "HISS in our DFT code: both charges' relaxations, the points of both curves, and the searches for lower electronic states (144 atoms): 349 s on one H100.", "HISS relaxation of the perfect supercell, and band edges in the primitive cell, in our DFT code (144 atoms): 24 s on one H200.", "r²SCAN in our DFT code: both charges' relaxations, the points of both curves, and the searches for lower electronic states (144 atoms): 768 s on 32 vCPUs (AMD EPYC).", "r²SCAN relaxation of the perfect supercell, and band edges in the primitive cell, in our DFT code (144 atoms): 10 s on 32 vCPUs (AMD EPYC)."]}